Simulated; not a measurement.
{"material": "amorphous Nb₀.₉Sc₀.₁O₂.₄ on 4H-SiC", "family": "amorphous insulators on GaN and silicon carbide", "design": {"channel": "4H-SiC", "host": "Nb", "guest": "Sc", "share": 0.1, "nitrogen": 0}, "what": "one periodic stack of amorphous Nb₀.₉Sc₀.₁O₂.₄ and 4H-SiC(0001), with two interfaces", "formula": "Nb25Sc3C120H24O79Si120", "method": "Quenched from the melt with the learned potential PET-MAD, and partly relaxed in r²SCAN with the channel's inner planes held. The barriers use this stack's line-up, HSE06 edges for the channel, and dielectric-dependent PBE0 edges for the vibrating glass. The channel is two mirrored halves, whose backs are capped with hydrogen and face each other across a gap.", "check_against_measurements": {"summary": "Barriers for holes were compared with 18 photoemission values from three groups, mostly of simple oxides on GaN. A change of insulator within one group's values was 0.63 eV off, against 1.03 eV for predicting no change, but among the metal oxides alone it was hardly better than predicting no change. Barriers for electrons failed the same check (1.6 eV off, no better than no change), and oxynitrides, the interface's own dipole and the other properties are unchecked.", "properties": {"barrier for holes": {"bar": "missed, with an error in a change of 0.63 eV, where 0.5 was allowed and predicting no change gives 1.03", "least_change_taken_as_resolved": "0.65 eV"}}, "failed": {"barrier for electrons": "an error in a change of 1.63 eV, against a bar of 0.50 and 1.60 for predicting no change"}}, "known_limit": "Against 12 measured cases on GaN and SiC, ten of this method's conduction edges were within about 0.8 eV, as often high as low. MgO's was about 3 eV too low, and that of an oxide of Al and Ti 1.5 eV too high. So a change in the barrier for electrons between insulators was no better than predicting none.", "caveats": ["By our own rule, a cell is partly crystallised if its cations' strongest Bragg peak is over half a perfect crystal's. Glassy ones have 0.15 to 0.4 of it, and some lie between.", "The hybrid's gaps of these glasses can miss those of real films by about 2 eV either way. Silica's is 9.9 eV against a measured 8.9 (Afanas'ev and Stesmans, 2000), and MgO's barriers on GaN are 2.3 eV for holes and 0.1 for electrons, against a measured 1.2 and 2.8 (Supardan and colleagues, 2019)."], "quench_ps": 13.8, "partly_crystallised": false, "strongest_bragg_peak_of_the_cations": 0.435, "barriers_ev": {"electrons": -0.11, "holes": 2.4}, "r2scan_gap_at_one_k_point_ev": 1.752, "largest_force_left_ev_angstrom": 0.282, "structure_from_learned_potential": {"lattice_angstrom": [[9.228, 5.328, 0.0], [-9.228, 5.328, 0.0], [0.0, 0.0, 49.807]], "sites_fractional": [["Si", 0.9988, 0.5012, 0.55], ["Si", 0.1683, 0.8397, 0.5518], ["Si", 0.9961, 0.0015, 0.5504], ["Si", 0.1635, 0.3371, 0.5503], ["Si", 0.3345, 0.6713, 0.5499], ["Si", 0.3314, 0.1679, 0.5514], ["Si", 0.4963, 0.5007, 0.5511], ["Si", 0.6656, 0.839, 0.5504], ["Si", 0.499, 0.0033, 0.5493], ["Si", 0.6678, 0.3403, 0.5519], ["Si", 0.8325, 0.6675, 0.5508], ["Si", 0.8344, 0.1702, 0.5504], ["C", 0.1667, 0.6712, 0.5387], ["C", 0.3325, 0.0034, 0.5375], ["C", 0.1651, 0.1689, 0.5386], ["C", 0.3313, 0.5028, 0.5374], ["C", 0.4997, 0.8366, 0.5371], ["C", 0.4985, 0.3344, 0.5386], ["C", 0.6655, 0.6698, 0.5388], ["C", 0.8318, 0.0026, 0.5373], ["C", 0.6671, 0.1715, 0.5387], ["C", 0.8331, 0.5027, 0.5374], ["C", 0.9997, 0.8357, 0.5386], ["C", 0.9984, 0.3352, 0.5369], ["Si", 0.1666, 0.6676, 0.5002], ["Si", 0.333, 0.0006, 0.4998], ["Si", 0.1665, 0.1671, 0.5002], ["Si", 0.3329, 0.5004, 0.4998], ["Si", 0.5, 0.8336, 0.4995], ["Si", 0.4997, 0.3332, 0.5003], ["Si", 0.6664, 0.6672, 0.5003], ["Si", 0.833, 0.0004, 0.4996], ["Si", 0.6669, 0.168, 0.5002], ["Si", 0.833, 0.5002, 0.4998], ["Si", 0.0, 0.8335, 0.5002], ["Si", 0.9996, 0.3335, 0.4995], ["C", 0.1667, 0.5, 0.4871], ["C", 0.3333, 0.8333, 0.4871], ["C", 0.1667, 1.0, 0.4871], ["C", 0.3333, 0.3333, 0.4871], ["C", 0.5, 0.6667, 0.4871], ["C", 0.5, 0.1667, 0.4871], ["C", 0.6667, 0.5, 0.4871], ["C", 0.8333, 0.8333, 0.4871], ["C", 0.6667, 1.0, 0.4871], ["C", 0.8333, 0.3333, 0.4871], ["C", 0.0, 0.6667, 0.4871], ["C", 0.0, 0.1667, 0.4871], ["Si", 0.1667, 0.5, 0.4491], ["Si", 0.3333, 0.8333, 0.4491], ["Si", 0.1667, 1.0, 0.4491], ["Si", 0.3333, 0.3333, 0.4491], ["Si", 0.5, 0.6667, 0.4491], ["Si", 0.5, 0.1667, 0.4491], ["Si", 0.6667, 0.5, 0.4491], ["Si", 0.8333, 0.8333, 0.4491], ["Si", 0.6667, 1.0, 0.4491], ["Si", 0.8333, 0.3333, 0.4491], ["Si", 0.0, 0.6667, 0.4491], ["Si", 0.0, 0.1667, 0.4491], ["C", 0.1667, 0.6667, 0.4364], ["C", 0.3333, 0.0, 0.4364], ["C", 0.1667, 0.1667, 0.4364], ["C", 0.3333, 0.5, 0.4364], ["C", 0.5, 0.8333, 0.4364], ["C", 0.5, 0.3333, 0.4364], ["C", 0.6667, 0.6667, 0.4364], ["C", 0.8333, 0.0, 0.4364], ["C", 0.6667, 0.1667, 0.4364], ["C", 0.8333, 0.5, 0.4364], ["C", 0.0, 0.8333, 0.4364], ["C", 0.0, 0.3333, 0.4364], ["Si", 0.1667, 0.6667, 0.3985], ["Si", 0.3333, 0.0, 0.3985], ["Si", 0.1667, 0.1667, 0.3985], ["Si", 0.3333, 0.5, 0.3985], ["Si", 0.5, 0.8333, 0.3985], ["Si", 0.5, 0.3333, 0.3985], ["Si", 0.6667, 0.6667, 0.3985], ["Si", 0.8333, 0.0, 0.3985], ["Si", 0.6667, 0.1667, 0.3985], ["Si", 0.8333, 0.5, 0.3985], ["Si", 0.0, 0.8333, 0.3985], ["Si", 0.0, 0.3333, 0.3985], ["C", 1.0, 0.5, 0.386], ["C", 0.1667, 0.8333, 0.386], ["C", 0.0, 0.0, 0.386], ["C", 0.1667, 0.3333, 0.386], ["C", 0.3333, 0.6667, 0.386], ["C", 0.3333, 0.1667, 0.386], ["C", 0.5, 0.5, 0.386], ["C", 0.6667, 0.8333, 0.386], ["C", 0.5, 1.0, 0.386], ["C", 0.6667, 0.3333, 0.386], ["C", 0.8333, 0.6667, 0.386], ["C", 0.8333, 0.1667, 0.386], ["Si", 1.0, 0.5, 0.348], ["Si", 0.1667, 0.8333, 0.348], ["Si", 0.0, 0.0, 0.348], ["Si", 0.1667, 0.3333, 0.348], ["Si", 0.3333, 0.6667, 0.348], ["Si", 0.3333, 0.1667, 0.348], ["Si", 0.5, 0.5, 0.348], ["Si", 0.6667, 0.8333, 0.348], ["Si", 0.5, 1.0, 0.348], ["Si", 0.6667, 0.3333, 0.348], ["Si", 0.8333, 0.6667, 0.348], ["Si", 0.8333, 0.1667, 0.348], ["C", 0.1667, 0.6667, 0.3353], ["C", 0.3333, 0.0, 0.3353], ["C", 0.1667, 0.1667, 0.3353], ["C", 0.3333, 0.5, 0.3353], ["C", 0.5, 0.8333, 0.3353], ["C", 0.5, 0.3333, 0.3353], ["C", 0.6667, 0.6667, 0.3353], ["C", 0.8333, 0.0, 0.3353], ["C", 0.6667, 0.1667, 0.3353], ["C", 0.8333, 0.5, 0.3353], ["C", 0.0, 0.8333, 0.3353], ["C", 0.0, 0.3333, 0.3353], ["H", 0.1667, 0.6667, 0.3139], ["H", 0.3333, 0.0, 0.3139], ["H", 0.1667, 0.1667, 0.3139], ["H", 0.3333, 0.5, 0.3139], ["H", 0.5, 0.8333, 0.3139], ["H", 0.5, 0.3333, 0.3139], ["H", 0.6667, 0.6667, 0.3139], ["H", 0.8333, 0.0, 0.3139], ["H", 0.6667, 0.1667, 0.3139], ["H", 0.8333, 0.5, 0.3139], ["H", 0.0, 0.8333, 0.3139], ["H", 0.0, 0.3333, 0.3139], ["Si", 0.0011, 0.5024, 1.0], ["Si", 0.1686, 0.8381, 0.0003], ["Si", 0.9998, 0.0012, 0.0012], ["Si", 0.1663, 0.3358, 0.9994], ["Si", 0.3437, 0.6719, 0.9975], ["Si", 0.3341, 0.1674, 0.0006], ["Si", 0.5065, 0.4996, 0.9991], ["Si", 0.6691, 0.8383, 0.001], ["Si", 0.4995, 0.0043, 0.0002], ["Si", 0.6669, 0.3363, 0.9995], ["Si", 0.836, 0.6733, 0.9994], ["Si", 0.8343, 0.1731, 0.0007], ["C", 0.1719, 0.6693, 0.0108], ["C", 0.334, 0.0021, 0.0135], ["C", 0.1675, 0.1699, 0.0121], ["C", 0.3372, 0.5017, 0.0107], ["C", 0.5014, 0.8376, 0.0125], ["C", 0.5008, 0.3334, 0.0129], ["C", 0.6683, 0.6691, 0.0125], ["C", 0.8352, 0.0052, 0.013], ["C", 0.6664, 0.17, 0.0128], ["C", 0.8345, 0.5041, 0.0118], ["C", 0.0009, 0.8352, 0.0132], ["C", 0.0025, 0.3374, 0.0132], ["Si", 0.1682, 0.6671, 0.0498], ["Si", 0.3336, 0.0004, 0.0508], ["Si", 0.1669, 0.1675, 0.0504], ["Si", 0.3341, 0.5006, 0.0497], ["Si", 0.4996, 0.8338, 0.0504], ["Si", 0.5002, 0.3333, 0.0505], ["Si", 0.6668, 0.6667, 0.0504], ["Si", 0.8335, 0.0009, 0.0507], ["Si", 0.6663, 0.1672, 0.0505], ["Si", 0.8334, 0.5007, 0.0501], ["Si", 0.9999, 0.8332, 0.0507], ["Si", 0.0006, 0.3341, 0.0507], ["C", 0.1667, 0.5, 0.0631], ["C", 0.3333, 0.8333, 0.0631], ["C", 0.1667, 1.0, 0.0631], ["C", 0.3333, 0.3333, 0.0631], ["C", 0.5, 0.6667, 0.0631], ["C", 0.5, 0.1667, 0.0631], ["C", 0.6667, 0.5, 0.0631], ["C", 0.8333, 0.8333, 0.0631], ["C", 0.6667, 1.0, 0.0631], ["C", 0.8333, 0.3333, 0.0631], ["C", 0.0, 0.6667, 0.0631], ["C", 0.0, 0.1667, 0.0631], ["Si", 0.1667, 0.5, 0.1011], ["Si", 0.3333, 0.8333, 0.1011], ["Si", 0.1667, 1.0, 0.1011], ["Si", 0.3333, 0.3333, 0.1011], ["Si", 0.5, 0.6667, 0.1011], ["Si", 0.5, 0.1667, 0.1011], ["Si", 0.6667, 0.5, 0.1011], ["Si", 0.8333, 0.8333, 0.1011], ["Si", 0.6667, 1.0, 0.1011], ["Si", 0.8333, 0.3333, 0.1011], ["Si", 0.0, 0.6667, 0.1011], ["Si", 0.0, 0.1667, 0.1011], ["C", 0.1667, 0.6667, 0.1138], ["C", 0.3333, 0.0, 0.1138], ["C", 0.1667, 0.1667, 0.1138], ["C", 0.3333, 0.5, 0.1138], ["C", 0.5, 0.8333, 0.1138], ["C", 0.5, 0.3333, 0.1138], ["C", 0.6667, 0.6667, 0.1138], ["C", 0.8333, 0.0, 0.1138], ["C", 0.6667, 0.1667, 0.1138], ["C", 0.8333, 0.5, 0.1138], ["C", 0.0, 0.8333, 0.1138], ["C", 0.0, 0.3333, 0.1138], ["Si", 0.1667, 0.6667, 0.1517], ["Si", 0.3333, 0.0, 0.1517], ["Si", 0.1667, 0.1667, 0.1517], ["Si", 0.3333, 0.5, 0.1517], ["Si", 0.5, 0.8333, 0.1517], ["Si", 0.5, 0.3333, 0.1517], ["Si", 0.6667, 0.6667, 0.1517], ["Si", 0.8333, 0.0, 0.1517], ["Si", 0.6667, 0.1667, 0.1517], ["Si", 0.8333, 0.5, 0.1517], ["Si", 0.0, 0.8333, 0.1517], ["Si", 0.0, 0.3333, 0.1517], ["C", 1.0, 0.5, 0.1642], ["C", 0.1667, 0.8333, 0.1642], ["C", 0.0, 0.0, 0.1642], ["C", 0.1667, 0.3333, 0.1642], ["C", 0.3333, 0.6667, 0.1642], ["C", 0.3333, 0.1667, 0.1642], ["C", 0.5, 0.5, 0.1642], ["C", 0.6667, 0.8333, 0.1642], ["C", 0.5, 1.0, 0.1642], ["C", 0.6667, 0.3333, 0.1642], ["C", 0.8333, 0.6667, 0.1642], ["C", 0.8333, 0.1667, 0.1642], ["Si", 1.0, 0.5, 0.2022], ["Si", 0.1667, 0.8333, 0.2022], ["Si", 0.0, 0.0, 0.2022], ["Si", 0.1667, 0.3333, 0.2022], ["Si", 0.3333, 0.6667, 0.2022], ["Si", 0.3333, 0.1667, 0.2022], ["Si", 0.5, 0.5, 0.2022], ["Si", 0.6667, 0.8333, 0.2022], ["Si", 0.5, 1.0, 0.2022], ["Si", 0.6667, 0.3333, 0.2022], ["Si", 0.8333, 0.6667, 0.2022], ["Si", 0.8333, 0.1667, 0.2022], ["C", 0.1667, 0.6667, 0.2149], ["C", 0.3333, 0.0, 0.2149], ["C", 0.1667, 0.1667, 0.2149], ["C", 0.3333, 0.5, 0.2149], ["C", 0.5, 0.8333, 0.2149], ["C", 0.5, 0.3333, 0.2149], ["C", 0.6667, 0.6667, 0.2149], ["C", 0.8333, 0.0, 0.2149], ["C", 0.6667, 0.1667, 0.2149], ["C", 0.8333, 0.5, 0.2149], ["C", 0.0, 0.8333, 0.2149], ["C", 0.0, 0.3333, 0.2149], ["H", 0.1667, 0.6667, 0.2364], ["H", 0.3333, 0.0, 0.2364], ["H", 0.1667, 0.1667, 0.2364], ["H", 0.3333, 0.5, 0.2364], ["H", 0.5, 0.8333, 0.2364], ["H", 0.5, 0.3333, 0.2364], ["H", 0.6667, 0.6667, 0.2364], ["H", 0.8333, 0.0, 0.2364], ["H", 0.6667, 0.1667, 0.2364], ["H", 0.8333, 0.5, 0.2364], ["H", 0.0, 0.8333, 0.2364], ["H", 0.0, 0.3333, 0.2364], ["O", 0.5381, 0.3996, 0.9109], ["Nb", 0.5607, 0.1997, 0.8043], ["O", 0.8663, 0.664, 0.9177], ["Nb", 0.5399, 0.7641, 0.9377], ["O", 0.8568, 0.395, 0.6267], ["O", 0.529, 0.4883, 0.9668], ["O", 0.5014, 0.5668, 0.6821], ["Nb", 0.6446, 0.384, 0.7555], ["O", 0.8088, 0.845, 0.6324], ["O", 0.1408, 0.5144, 0.9177], ["Sc", 0.333, 0.5062, 0.6052], ["O", 0.6307, 0.6665, 0.9282], ["O", 0.5882, 0.3787, 0.6871], ["O", 0.3779, 0.6808, 0.9647], ["O", 0.1451, 0.9694, 0.9237], ["O", 0.8482, 0.1719, 0.5833], ["O", 0.9915, 0.9893, 0.9684], ["Nb", 0.0323, 0.3754, 0.9424], ["O", 0.4788, 0.4948, 0.5831], ["Nb", 0.2739, 0.0131, 0.6131], ["Nb", 0.9885, 0.3532, 0.6108], ["Nb", 0.5216, 0.0205, 0.7408], ["O", 0.8299, 0.6573, 0.5835], ["O", 0.394, 0.1652, 0.639], ["O", 0.3193, 0.1524, 0.5845], ["O", 0.6556, 0.984, 0.6279], ["O", 0.8769, 0.9407, 0.9174], ["O", 0.8349, 0.1943, 0.9685], ["Nb", 0.9295, 0.9639, 0.8517], ["O", 0.636, 0.9585, 0.9237], ["Nb", 0.8418, 0.996, 0.6092], ["Nb", 0.2587, 0.7101, 0.8978], ["O", 0.9971, 0.0016, 0.7315], ["O", 0.3572, 0.8943, 0.6283], ["O", 0.9316, 0.9503, 0.6811], ["Nb", 0.6368, 0.5577, 0.71], ["Nb", 0.6164, 0.6802, 0.6547], ["O", 0.6379, 0.5316, 0.6307], ["O", 0.5165, 0.4551, 0.7383], ["O", 0.9442, 0.1644, 0.6289], ["O", 0.1716, 0.8569, 0.9681], ["O", 0.665, 0.8635, 0.5835], ["O", 0.4174, 0.6895, 0.9031], ["O", 0.1297, 0.9903, 0.8539], ["O", 0.4832, 0.1269, 0.9211], ["O", 0.7778, 0.5295, 0.7321], ["Nb", 0.7812, 0.5184, 0.6121], ["O", 0.995, 0.4901, 0.5825], ["O", 0.6655, 0.3405, 0.9663], ["O", 0.7327, 0.9035, 0.8691], ["O", 0.9701, 0.1329, 0.8741], ["O", 0.7205, 0.7542, 0.7208], ["Nb", 0.8354, 0.9562, 0.7122], ["O", 0.4932, 0.0159, 0.9671], ["O", 0.9058, 0.9913, 0.819], ["O", 0.8973, 0.2253, 0.9209], ["O", 0.8392, 0.6855, 0.9662], ["O", 0.7743, 0.6742, 0.6745], ["O", 0.0862, 0.8171, 0.6862], ["O", 0.5177, 0.0401, 0.6931], ["Nb", 0.659, 0.4913, 0.9381], ["O", 0.1822, 0.8629, 0.5844], ["Nb", 0.4823, 0.1954, 0.6737], ["O", 0.7384, 0.3472, 0.7842], ["O", 0.6509, 0.9588, 0.7319], ["O", 0.487, 0.2997, 0.7859], ["O", 0.1496, 0.3357, 0.966], ["Sc", 0.1701, 0.9653, 0.7157], ["O", 0.975, 0.9964, 0.5833], ["O", 0.5466, 0.0509, 0.7784], ["O", 0.6672, 0.842, 0.9687], ["O", 0.4783, 0.6872, 0.6283], ["O", 0.2881, 0.8259, 0.9255], ["Nb", 0.3117, 0.0164, 0.8529], ["O", 0.5983, 0.2246, 0.7346], ["O", 0.3229, 0.8624, 0.8697], ["O", 0.9988, 0.493, 0.9668], ["O", 0.3317, 0.1552, 0.9677], ["O", 0.4078, 0.1817, 0.8747], ["O", 0.1585, 0.3508, 0.5831], ["O", 0.6788, 0.3633, 0.5843], ["Nb", 0.6683, 0.0505, 0.6706], ["O", 0.8251, 0.124, 0.693], ["O", 0.1127, 0.9622, 0.6333], ["O", 0.314, 0.1238, 0.6949], ["Nb", 0.7936, 0.0506, 0.8938], ["O", 0.9342, 0.6658, 0.6342], ["O", 0.882, 0.7587, 0.8602], ["Nb", 0.969, 0.8154, 0.6593], ["Nb", 0.4838, 0.8574, 0.6092], ["O", 0.6491, 0.1972, 0.6545], ["O", 0.6881, 0.1516, 0.885], ["Nb", 0.6072, 0.2746, 0.8856], ["O", 0.6386, 0.8531, 0.6729], ["O", 0.6079, 0.2321, 0.8402], ["O", 0.7344, 0.4564, 0.8688], ["O", 0.3515, 0.6829, 0.5834], ["O", 0.1563, 0.4597, 0.6288], ["O", 0.3606, 0.0374, 0.8175], ["O", 0.0641, 0.6311, 0.8784], ["Nb", 0.3218, 0.0143, 0.9427], ["Nb", 0.9561, 0.8652, 0.9389], ["O", 0.3214, 0.9336, 0.7358], ["Sc", 0.6797, 0.1727, 0.941], ["Nb", 0.8894, 0.6251, 0.8814], ["O", 0.4906, 0.9917, 0.5822], ["O", 0.7431, 0.3681, 0.9192]]}, "structure_after_r2scan": {"lattice_angstrom": [[9.228, 5.328, 0.0], [-9.228, 5.328, 0.0], [0.0, 0.0, 49.807]], "sites_fractional": [["Si", 0.9971, 0.4962, 0.55], ["Si", 0.168, 0.8339, 0.5507], ["Si", 0.9973, 0.9976, 0.5496], ["Si", 0.1636, 0.3338, 0.5497], ["Si", 0.335, 0.6666, 0.5497], ["Si", 0.3321, 0.1635, 0.5509], ["Si", 0.4962, 0.496, 0.5507], ["Si", 0.6668, 0.8351, 0.5498], ["Si", 0.4987, 0.9985, 0.5497], ["Si", 0.6669, 0.3344, 0.5503], ["Si", 0.833, 0.6634, 0.5499], ["Si", 0.8349, 0.1655, 0.5502], ["C", 0.1662, 0.6656, 0.5387], ["C", 0.3333, 0.9994, 0.5374], ["C", 0.1659, 0.166, 0.5386], ["C", 0.3318, 0.4993, 0.5372], ["C", 0.5, 0.8331, 0.5372], ["C", 0.4981, 0.3305, 0.5381], ["C", 0.6655, 0.6659, 0.5386], ["C", 0.8326, 0.999, 0.537], ["C", 0.6668, 0.166, 0.5386], ["C", 0.8331, 0.4987, 0.5368], ["C", 0.0002, 0.8321, 0.5381], ["C", 0.9981, 0.3318, 0.5369], ["Si", 0.1665, 0.6664, 0.5001], ["Si", 0.3333, 0.0001, 0.4997], ["Si", 0.1667, 0.1666, 0.5], ["Si", 0.3329, 0.4999, 0.4996], ["Si", 0.5, 0.8331, 0.4995], ["Si", 0.4994, 0.3325, 0.5], ["Si", 0.6663, 0.6665, 0.5001], ["Si", 0.8331, 0.9998, 0.4995], ["Si", 0.6667, 0.1667, 0.5001], ["Si", 0.8332, 0.4996, 0.4995], ["Si", 0.0001, 0.833, 0.4999], ["Si", 0.9994, 0.3329, 0.4995], ["C", 0.1667, 0.5, 0.4871], ["C", 0.3333, 0.8333, 0.4871], ["C", 0.1667, 1.0, 0.4871], ["C", 0.3333, 0.3333, 0.4871], ["C", 0.5, 0.6667, 0.4871], ["C", 0.5, 0.1667, 0.4871], ["C", 0.6667, 0.5, 0.4871], ["C", 0.8333, 0.8333, 0.4871], ["C", 0.6667, 1.0, 0.4871], ["C", 0.8333, 0.3333, 0.4871], ["C", 0.0, 0.6667, 0.4871], ["C", 0.0, 0.1667, 0.4871], ["Si", 0.1667, 0.5, 0.4491], ["Si", 0.3333, 0.8333, 0.4491], ["Si", 0.1667, 1.0, 0.4491], ["Si", 0.3333, 0.3333, 0.4491], ["Si", 0.5, 0.6667, 0.4491], ["Si", 0.5, 0.1667, 0.4491], ["Si", 0.6667, 0.5, 0.4491], ["Si", 0.8333, 0.8333, 0.4491], ["Si", 0.6667, 1.0, 0.4491], ["Si", 0.8333, 0.3333, 0.4491], ["Si", 0.0, 0.6667, 0.4491], ["Si", 0.0, 0.1667, 0.4491], ["C", 0.1667, 0.6667, 0.4364], ["C", 0.3333, 0.0, 0.4364], ["C", 0.1667, 0.1667, 0.4364], ["C", 0.3333, 0.5, 0.4364], ["C", 0.5, 0.8333, 0.4364], ["C", 0.5, 0.3333, 0.4364], ["C", 0.6667, 0.6667, 0.4364], ["C", 0.8333, 0.0, 0.4364], ["C", 0.6667, 0.1667, 0.4364], ["C", 0.8333, 0.5, 0.4364], ["C", 0.0, 0.8333, 0.4364], ["C", 0.0, 0.3333, 0.4364], ["Si", 0.1667, 0.6667, 0.3985], ["Si", 0.3333, 0.0, 0.3985], ["Si", 0.1667, 0.1667, 0.3985], ["Si", 0.3333, 0.5, 0.3985], ["Si", 0.5, 0.8333, 0.3985], ["Si", 0.5, 0.3333, 0.3985], ["Si", 0.6667, 0.6667, 0.3985], ["Si", 0.8333, 0.0, 0.3985], ["Si", 0.6667, 0.1667, 0.3985], ["Si", 0.8333, 0.5, 0.3985], ["Si", 0.0, 0.8333, 0.3985], ["Si", 0.0, 0.3333, 0.3985], ["C", 1.0, 0.5, 0.386], ["C", 0.1667, 0.8333, 0.386], ["C", 0.0, 0.0, 0.386], ["C", 0.1667, 0.3333, 0.386], ["C", 0.3333, 0.6667, 0.386], ["C", 0.3333, 0.1667, 0.386], ["C", 0.5, 0.5, 0.386], ["C", 0.6667, 0.8333, 0.386], ["C", 0.5, 1.0, 0.386], ["C", 0.6667, 0.3333, 0.386], ["C", 0.8333, 0.6667, 0.386], ["C", 0.8333, 0.1667, 0.386], ["Si", 1.0, 0.5, 0.348], ["Si", 0.1667, 0.8333, 0.348], ["Si", 0.0, 0.0, 0.348], ["Si", 0.1667, 0.3333, 0.348], ["Si", 0.3333, 0.6667, 0.348], ["Si", 0.3333, 0.1667, 0.348], ["Si", 0.5, 0.5, 0.348], ["Si", 0.6667, 0.8333, 0.348], ["Si", 0.5, 1.0, 0.348], ["Si", 0.6667, 0.3333, 0.348], ["Si", 0.8333, 0.6667, 0.348], ["Si", 0.8333, 0.1667, 0.348], ["C", 0.1667, 0.6667, 0.3353], ["C", 0.3333, 0.0, 0.3353], ["C", 0.1667, 0.1667, 0.3353], ["C", 0.3333, 0.5, 0.3353], ["C", 0.5, 0.8333, 0.3353], ["C", 0.5, 0.3333, 0.3353], ["C", 0.6667, 0.6667, 0.3353], ["C", 0.8333, 0.0, 0.3353], ["C", 0.6667, 0.1667, 0.3353], ["C", 0.8333, 0.5, 0.3353], ["C", 0.0, 0.8333, 0.3353], ["C", 0.0, 0.3333, 0.3353], ["H", 0.1667, 0.6667, 0.3139], ["H", 0.3333, 0.0, 0.3139], ["H", 0.1667, 0.1667, 0.3139], ["H", 0.3333, 0.5, 0.3139], ["H", 0.5, 0.8333, 0.3139], ["H", 0.5, 0.3333, 0.3139], ["H", 0.6667, 0.6667, 0.3139], ["H", 0.8333, 0.0, 0.3139], ["H", 0.6667, 0.1667, 0.3139], ["H", 0.8333, 0.5, 0.3139], ["H", 0.0, 0.8333, 0.3139], ["H", 0.0, 0.3333, 0.3139], ["Si", 0.9995, 0.5, 0.0], ["Si", 0.1688, 0.8351, 0.0008], ["Si", 0.9984, 0.9985, 0.0009], ["Si", 0.1648, 0.3335, 0.9994], ["Si", 0.3425, 0.6697, 0.9977], ["Si", 0.3323, 0.1651, 0.0007], ["Si", 0.5041, 0.4976, 0.9996], ["Si", 0.6681, 0.8364, 0.0011], ["Si", 0.4986, 0.0015, 0.0005], ["Si", 0.6652, 0.3342, 0.0003], ["Si", 0.8343, 0.6704, 0.9997], ["Si", 0.8339, 0.1708, 0.001], ["C", 0.1707, 0.6667, 0.0109], ["C", 0.3334, 0.0006, 0.0136], ["C", 0.1658, 0.1675, 0.0119], ["C", 0.3355, 0.4996, 0.0108], ["C", 0.5006, 0.8355, 0.0126], ["C", 0.4987, 0.3313, 0.0131], ["C", 0.6671, 0.6677, 0.0126], ["C", 0.8346, 0.003, 0.0129], ["C", 0.6657, 0.1678, 0.0128], ["C", 0.8336, 0.5022, 0.012], ["C", 0.0007, 0.8332, 0.013], ["C", 0.0017, 0.3358, 0.0132], ["Si", 0.1679, 0.6664, 0.0499], ["Si", 0.3336, 0.0002, 0.0509], ["Si", 0.1664, 0.167, 0.0504], ["Si", 0.3337, 0.5, 0.0498], ["Si", 0.4995, 0.8333, 0.0504], ["Si", 0.4996, 0.3326, 0.0507], ["Si", 0.6666, 0.6665, 0.0505], ["Si", 0.8335, 0.0005, 0.0507], ["Si", 0.6661, 0.1667, 0.0506], ["Si", 0.8333, 0.5005, 0.0503], ["Si", 0.9998, 0.8329, 0.0507], ["Si", 0.0005, 0.3338, 0.0507], ["C", 0.1667, 0.5, 0.0631], ["C", 0.3333, 0.8333, 0.0631], ["C", 0.1667, 1.0, 0.0631], ["C", 0.3333, 0.3333, 0.0631], ["C", 0.5, 0.6667, 0.0631], ["C", 0.5, 0.1667, 0.0631], ["C", 0.6667, 0.5, 0.0631], ["C", 0.8333, 0.8333, 0.0631], ["C", 0.6667, 1.0, 0.0631], ["C", 0.8333, 0.3333, 0.0631], ["C", 0.0, 0.6667, 0.0631], ["C", 0.0, 0.1667, 0.0631], ["Si", 0.1667, 0.5, 0.1011], ["Si", 0.3333, 0.8333, 0.1011], ["Si", 0.1667, 1.0, 0.1011], ["Si", 0.3333, 0.3333, 0.1011], ["Si", 0.5, 0.6667, 0.1011], ["Si", 0.5, 0.1667, 0.1011], ["Si", 0.6667, 0.5, 0.1011], ["Si", 0.8333, 0.8333, 0.1011], ["Si", 0.6667, 1.0, 0.1011], ["Si", 0.8333, 0.3333, 0.1011], ["Si", 0.0, 0.6667, 0.1011], ["Si", 0.0, 0.1667, 0.1011], ["C", 0.1667, 0.6667, 0.1138], ["C", 0.3333, 0.0, 0.1138], ["C", 0.1667, 0.1667, 0.1138], ["C", 0.3333, 0.5, 0.1138], ["C", 0.5, 0.8333, 0.1138], ["C", 0.5, 0.3333, 0.1138], ["C", 0.6667, 0.6667, 0.1138], ["C", 0.8333, 0.0, 0.1138], ["C", 0.6667, 0.1667, 0.1138], ["C", 0.8333, 0.5, 0.1138], ["C", 0.0, 0.8333, 0.1138], ["C", 0.0, 0.3333, 0.1138], ["Si", 0.1667, 0.6667, 0.1517], ["Si", 0.3333, 0.0, 0.1517], ["Si", 0.1667, 0.1667, 0.1517], ["Si", 0.3333, 0.5, 0.1517], ["Si", 0.5, 0.8333, 0.1517], ["Si", 0.5, 0.3333, 0.1517], ["Si", 0.6667, 0.6667, 0.1517], ["Si", 0.8333, 0.0, 0.1517], ["Si", 0.6667, 0.1667, 0.1517], ["Si", 0.8333, 0.5, 0.1517], ["Si", 0.0, 0.8333, 0.1517], ["Si", 0.0, 0.3333, 0.1517], ["C", 1.0, 0.5, 0.1642], ["C", 0.1667, 0.8333, 0.1642], ["C", 0.0, 0.0, 0.1642], ["C", 0.1667, 0.3333, 0.1642], ["C", 0.3333, 0.6667, 0.1642], ["C", 0.3333, 0.1667, 0.1642], ["C", 0.5, 0.5, 0.1642], ["C", 0.6667, 0.8333, 0.1642], ["C", 0.5, 1.0, 0.1642], ["C", 0.6667, 0.3333, 0.1642], ["C", 0.8333, 0.6667, 0.1642], ["C", 0.8333, 0.1667, 0.1642], ["Si", 1.0, 0.5, 0.2022], ["Si", 0.1667, 0.8333, 0.2022], ["Si", 0.0, 0.0, 0.2022], ["Si", 0.1667, 0.3333, 0.2022], ["Si", 0.3333, 0.6667, 0.2022], ["Si", 0.3333, 0.1667, 0.2022], ["Si", 0.5, 0.5, 0.2022], ["Si", 0.6667, 0.8333, 0.2022], ["Si", 0.5, 1.0, 0.2022], ["Si", 0.6667, 0.3333, 0.2022], ["Si", 0.8333, 0.6667, 0.2022], ["Si", 0.8333, 0.1667, 0.2022], ["C", 0.1667, 0.6667, 0.2149], ["C", 0.3333, 0.0, 0.2149], ["C", 0.1667, 0.1667, 0.2149], ["C", 0.3333, 0.5, 0.2149], ["C", 0.5, 0.8333, 0.2149], ["C", 0.5, 0.3333, 0.2149], ["C", 0.6667, 0.6667, 0.2149], ["C", 0.8333, 0.0, 0.2149], ["C", 0.6667, 0.1667, 0.2149], ["C", 0.8333, 0.5, 0.2149], ["C", 0.0, 0.8333, 0.2149], ["C", 0.0, 0.3333, 0.2149], ["H", 0.1667, 0.6667, 0.2364], ["H", 0.3333, 0.0, 0.2364], ["H", 0.1667, 0.1667, 0.2364], ["H", 0.3333, 0.5, 0.2364], ["H", 0.5, 0.8333, 0.2364], ["H", 0.5, 0.3333, 0.2364], ["H", 0.6667, 0.6667, 0.2364], ["H", 0.8333, 0.0, 0.2364], ["H", 0.6667, 0.1667, 0.2364], ["H", 0.8333, 0.5, 0.2364], ["H", 0.0, 0.8333, 0.2364], ["H", 0.0, 0.3333, 0.2364], ["O", 0.5352, 0.3986, 0.913], ["Nb", 0.4674, 0.0946, 0.794], ["O", 0.86, 0.6554, 0.918], ["Nb", 0.5391, 0.7626, 0.9383], ["O", 0.8507, 0.3714, 0.6257], ["O", 0.5257, 0.4867, 0.9673], ["O", 0.5145, 0.5461, 0.6794], ["Nb", 0.6072, 0.3179, 0.7508], ["O", 0.8257, 0.8328, 0.6307], ["O", 0.1398, 0.5081, 0.9186], ["Sc", 0.3342, 0.4968, 0.6051], ["O", 0.6324, 0.6669, 0.9289], ["O", 0.5887, 0.3503, 0.6839], ["O", 0.378, 0.6797, 0.9648], ["O", 0.1382, 0.9595, 0.9242], ["O", 0.85, 0.1629, 0.5832], ["O", 0.9879, 0.9826, 0.9681], ["Nb", 0.0275, 0.3689, 0.9429], ["O", 0.4765, 0.4845, 0.5827], ["Nb", 0.2854, 0.9975, 0.6107], ["Nb", 0.9902, 0.3388, 0.6103], ["Nb", 0.4956, 0.9552, 0.7331], ["O", 0.8331, 0.6493, 0.5824], ["O", 0.4229, 0.1432, 0.6364], ["O", 0.3218, 0.1433, 0.5841], ["O", 0.6616, 0.9681, 0.629], ["O", 0.8761, 0.9392, 0.9166], ["O", 0.8355, 0.191, 0.9686], ["Nb", 0.9445, 0.9609, 0.8535], ["O", 0.6337, 0.9554, 0.9232], ["Nb", 0.847, 0.9835, 0.6087], ["Nb", 0.2565, 0.7007, 0.8971], ["O", 0.0001, 0.9677, 0.7327], ["O", 0.3547, 0.8663, 0.6271], ["O", 0.9679, 0.923, 0.683], ["Nb", 0.6419, 0.5226, 0.7079], ["Nb", 0.6326, 0.6586, 0.6526], ["O", 0.6507, 0.5168, 0.6282], ["O", 0.5072, 0.4207, 0.7343], ["O", 0.9511, 0.1528, 0.6284], ["O", 0.1774, 0.8504, 0.9683], ["O", 0.6686, 0.8579, 0.5832], ["O", 0.4147, 0.6821, 0.9034], ["O", 0.1473, 0.002, 0.8534], ["O", 0.4829, 0.1252, 0.9231], ["O", 0.7583, 0.4642, 0.7293], ["Nb", 0.7908, 0.5008, 0.6088], ["O", 0.9846, 0.4803, 0.5828], ["O", 0.662, 0.3366, 0.9671], ["O", 0.736, 0.8982, 0.8699], ["O", 0.9691, 0.1317, 0.8737], ["O", 0.7367, 0.7175, 0.7193], ["Nb", 0.8477, 0.9213, 0.7111], ["O", 0.4912, 0.0098, 0.9673], ["O", 0.908, 0.9717, 0.8209], ["O", 0.8919, 0.2205, 0.9207], ["O", 0.834, 0.6776, 0.9664], ["O", 0.7903, 0.6498, 0.6716], ["O", 0.104, 0.778, 0.6801], ["O", 0.5082, 0.9879, 0.6885], ["Nb", 0.661, 0.4894, 0.9403], ["O", 0.1821, 0.8498, 0.5835], ["Nb", 0.4923, 0.1634, 0.6718], ["O", 0.6689, 0.2757, 0.782], ["O", 0.6301, 0.9001, 0.7261], ["O", 0.4118, 0.1965, 0.7718], ["O", 0.1482, 0.3317, 0.966], ["Sc", 0.1576, 0.9295, 0.7096], ["O", 0.979, 0.9901, 0.5827], ["O", 0.5008, 0.969, 0.7719], ["O", 0.6683, 0.8434, 0.9685], ["O", 0.4898, 0.6747, 0.6276], ["O", 0.2892, 0.8251, 0.9237], ["Nb", 0.3214, 0.0013, 0.8484], ["O", 0.5784, 0.1637, 0.7291], ["O", 0.3155, 0.8436, 0.8673], ["O", 0.9947, 0.4887, 0.9668], ["O", 0.3262, 0.1487, 0.9676], ["O", 0.4134, 0.1643, 0.8747], ["O", 0.1573, 0.3472, 0.5826], ["O", 0.6759, 0.3503, 0.5829], ["Nb", 0.6845, 0.0238, 0.6718], ["O", 0.8403, 0.0925, 0.6949], ["O", 0.1291, 0.9533, 0.6319], ["O", 0.3175, 0.0896, 0.6908], ["Nb", 0.7903, 0.0504, 0.8925], ["O", 0.9556, 0.6497, 0.6297], ["O", 0.8894, 0.752, 0.8627], ["Nb", 0.9851, 0.7869, 0.6555], ["Nb", 0.4908, 0.8435, 0.609], ["O", 0.6809, 0.1834, 0.6586], ["O", 0.6805, 0.1494, 0.8841], ["Nb", 0.5944, 0.2672, 0.8904], ["O", 0.6754, 0.8349, 0.6724], ["O", 0.5126, 0.1356, 0.8309], ["O", 0.72, 0.4316, 0.8684], ["O", 0.3546, 0.6741, 0.5833], ["O", 0.1566, 0.4493, 0.6286], ["O", 0.2851, 0.952, 0.8112], ["O", 0.0524, 0.6123, 0.8798], ["Nb", 0.3143, 0.0049, 0.9435], ["Nb", 0.947, 0.8586, 0.9384], ["O", 0.2981, 0.8726, 0.7276], ["Sc", 0.6768, 0.1636, 0.9425], ["Nb", 0.8777, 0.6037, 0.8821], ["O", 0.4885, 0.983, 0.5829], ["O", 0.7463, 0.368, 0.9214]]}, "definitions": "The barrier for holes is the channel's valence edge less the insulator's, and that for electrons is the insulator's conduction edge less the channel's. By our own rule, the glass's valence edge passes over one filled level for every 20 anions, which in oxides usually puts it 0.2 to 0.7 eV under the highest, and with nitrogen can put it further. Its conduction edge passes over up to as many empty levels that are spread over fewer than ten atoms.", "run_times": ["r²SCAN and HSE06 on the channel's crystal (8 atoms): 8 s on 16 vCPUs (Intel Xeon).", "melt, quench and vibrations of the glass with PET-MAD, 6 runs (102 atoms): 826 to 1,678 s each on 4 vCPUs (AMD EPYC, Intel Xeon).", "r²SCAN relaxation of the glass in the DFT code, 6 runs (102 atoms): 285 to 1,384 s each on 16 vCPUs (AMD EPYC, Intel Xeon).", "levels of the glass in the DFT code, once with HSE06 and twice with dielectric-dependent PBE0, 6 runs (102 atoms): 397 to 755 s each on 16 vCPUs (AMD EPYC, Intel Xeon).", "melt and quench of the insulator on the channel with PET-MAD, 10 runs (275 atoms): 909 to 4,362 s each on 16 vCPUs (AMD EPYC, Intel Xeon).", "r²SCAN relaxation of the stack in the DFT code, 10 runs (371 atoms): 316 to 991 s each on 16 vCPUs (Intel Xeon)."]}